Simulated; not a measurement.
{"formula": "Ti5NiSb3", "space_group": "P6_3/mcm", "property": "Bader charges", "method": {"name": "r²SCAN, with Bader's analysis of the density", "program": "our DFT code", "known_error": "In our tests on over 100 crystals, our DFT code's and VASP's mean charges of an element differed by 0.01 e in the median, and by about 0.3 e at most, in perchlorates, where our DFT code's match a calculation with all the electrons."}, "notes": ["Sites are numbered by element in the order of the structure's list, and are given only where an element's atoms differ by 0.05 e or more.", "A Bader charge is not an oxidation state: in a salt it's usually smaller, and in an alloy it also counts how the atoms share the space.", "Our own script averages the atoms' charges, and gives any maximum of the density on a bond between two like atoms of a non-metal or metalloid to those atoms.", "Electrons between the atoms, as in an electride, count as an atom's unless the density has a maximum there.", "The values leave out spin–orbit coupling."], "caution": "The crystal's structure or ground state is in some doubt; see the notes after the results.", "structure": {"cell": {"a": 8.149, "c": 5.427}, "sites": [["Ti", "4d", "1/3", "2/3", 0], ["Ti", "6g", 0.259, 0, 0.25], ["Ni", "2b", 0, 0, 0], ["Sb", "6g", 0.6139, 0, 0.25]], "relaxed_in": "r²SCAN", "starting_structure": "a calculated one from the Materials Cloud three-dimensional crystals database, as copied in the data set Massive Atomic Diversity"}, "values": {"mean_charges_e": {"Ti": 1.13, "Ni": -1.17, "Sb": -1.49}, "charges_of_unlike_sites_e": {"Ti1": 0.96, "Ti2": 1.24}, "mean_basin_volumes_Å3": {"Ti": 11.5, "Ni": 16.7, "Sb": 27.2}}, "ground_state": {"method": "r²SCAN", "program": "our DFT code", "energy_above_hull_meV_per_atom": 4, "magnetic_order": "antiferromagnetic", "kind_of_order_is_decided_in_this_method": false}, "notes_on_the_results": {"notes": ["The remaining notes are on the crystal's structure and ground state.", "The magnetic order is undecided, since the lowest states are too close to rank with confidence. DFT often gives a metal weak moments that the real one lacks, so this one's may not be real."]}, "run_times": {"this_property": ["Our DFT code, r²SCAN single point with Bader charges (36 atoms, 162 k-points, spin-polarised): 2.5 min on 16 vCPUs (AMD EPYC)."]}}